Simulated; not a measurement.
{"formula": "Sc4SiSe2S", "space_group": "P2/m", "property": "optical response and colour of a metal", "method": {"name": "r²SCAN", "program": "dft", "known_error": "In our tests on 21 metals, its reflectance near 633 nm missed the measured one by 4 percentage points in the median, but by 19 to 28 in copper, TiN and AuAl₂, and in an earlier test by 38 in VN."}, "notes": ["The spectrum is that of independent particles, without local fields or spin–orbit coupling. The free electrons' damping isn't calculated, but taken as 0.1 eV. The transitions between bands are smeared by 0.1 eV, and their lifetimes, which would smooth peaks and dips, are left out.", "A reflectance is a flat surface's at normal incidence, and the colour is that of its mirror reflection in daylight. They and ε are means over polarisations. The film is free-standing and has that mean ε, and the sunlight is AM1.5G. The sphere is far smaller than the wavelength, and a value for a range is a mean over photon energy. The dip is the lowest clear local minimum from 390 to 750 nm, and its place is only rough.", "The lowest plasmon is taken as the first energy at which ε₁ rises through zero with an ε₂ under 2, or under 5 if that zero is sharp. The strongest peak of energy loss can lie far higher. Over 8 eV ε₁ often grazes zero, so the plasmon can be many eV wide, and another zero could have counted. Its energy hasn't been tested against measurement."], "structure": {"cell": {"a": 6.604, "b": 3.803, "c": 6.686, "beta": 109.2}, "sites": [["Sc", "2m", 0.2534, 0, 0.7715], ["Sc", "2n", 0.2416, 0.5, 0.2325], ["Si", "1a", 0, 0, 0], ["Se", "1f", 0, 0.5, 0.5], ["Se", "1g", 0.5, 0, 0.5], ["S", "1e", 0.5, 0.5, 0]], "relaxed_in": "r²SCAN", "starting_structure": "a calculated one from the Alexandria database"}, "values": {"unscreened_plasma_energy_of_free_electrons_eV": 3.98, "least_unscreened_plasma_energy_over_polarisations_eV": 3.35, "polarisation_of_plasmon_and_onset": "in the direction in which the crystal conducts best", "lowest_plasmon_eV": 18.22, "interband_onset_eV": null, "reflectance_percent": {"450 nm": 30, "550 nm": 38, "633 nm": 34, "650 nm": 34}, "permittivity_at_633_nm": {"ε1": 4.9, "ε2": 9.1}, "dip_in_reflectance": {"wavelength_nm": 700, "reflectance_percent": 33}, "interband_ε2": {"0.5 eV": 12, "0.75 eV": 6.4, "1 eV": 10, "1.25 eV": 7.7, "1.5 eV": 7.5, "2 eV": 9.2, "3 eV": 6.5, "5 eV": 7.9}, "colour_CIELAB": {"L*": 67, "a*": -5, "b*": 8, "C*": 10}, "sunlight_absorbed_by_an_opaque_piece_percent": 57, "daylight_through_a_10_nm_film_percent": 42, "width_of_hyperbolic_range_eV": 0.0, "absorption_of_a_small_sphere_in_water_um2_per_um3": {"400 to 700 nm": 20, "700 to 1350 nm": 13}, "mean_interband_ε2_from_800_to_2500_nm": 8.2}, "ground_state": {"method": "r²SCAN", "program": "dft", "energy_above_hull_meV_per_atom": 13, "magnetic_order": "none"}, "notes_on_the_results": {"notes": ["The free electrons' plasma energy is 3.98 eV (4.4 at 8° from a, 4.1 along b and 3.3 nearly perpendicular to the ab plane). The plasmon is given for light polarised in the direction in which the crystal conducts best. That polarisation's ε₁ first rises through zero at 1.41 eV, but with an ε₂ of 5.2 that is too damped to count as a plasmon. The lowest zero that is sharp, or has little loss, is the plasmon at 18.22 eV.", "Up to 8 eV, the mean ε₂ of the transitions between bands has local peaks of 11 at 1.0 eV, 10 at 2.2 eV and 8.0 at 5.0 eV. For light polarised in the direction in which the crystal conducts best, the ε₂ of the transitions between bands is already over 1 at 0.3 eV, the lowest energy that is looked at, so no onset is given. A clear window, in which it stays under 1 just above the plasmon, is looked for only where the plasmon lies under 5 eV.", "At 633 nm, depending on the polarisation, the reflectance runs from 32 to 38%, a contrast of 6 points.", "Between 0.5 and 5 eV, a small sphere of it in water absorbs with its most prominent peak at 1.29 eV, where its cross-section for each volume is 18 μm² per μm³ and ε is −2.6 + 5.3i for the polarisation that absorbs most. By 5 eV that cross-section has risen further, to 41. The sphere's plasmon needs ε₁ near −3.5 and a small ε₂.", "From 7.64 eV to 8 eV, the highest that is looked at, ε₁ is negative for one polarisation and positive for another, and that is the widest of several such stretches. But to count as hyperbolic it has to be larger in size than ε₂ in both, and no such range is 0.05 eV wide. Within that stretch it comes nearest at 7.98 eV, where ε is −0.50 + 6.4i at 6° from c and 0.39 + 5.4i along b."]}, "run_times": {"this_property": ["r²SCAN single point with independent-particle optics (8 atoms, 384 k-points, 192-point k-mesh for the optics, 110 bands, k·p interpolation between the k-points): 98 s on 4 vCPUs (AMD EPYC)."]}}